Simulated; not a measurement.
{"formula": "Ca3Sc2Ge3O12", "space_group": "Ia-3d", "property": "orbital make-up of the electronic states", "method": {"name": "r²SCAN, with Löwdin's projections of the states", "program": "our DFT code", "known_error": "In our tests on 61 crystals, our DFT code and VASP agreed within 0.05 eV on a centre and 1 point on a share nine times in ten, but another choice of orbitals often changes a share by 10 to 60% of itself, and typically moves a centre by 0.1 eV, or by 0.3 for an early metal's d and 0.7 for a metal's p."}, "notes": ["Our DFT code projects the states on free atoms' orbitals, made orthogonal by Löwdin's method, and our own script averages over energy, so counts and shares are approximate.", "A shell's centre is the mean energy of the middle 80% of its filled states, over all its element's atoms, and its marks are the means around their 10% and 90% points. Its count includes its share of the bonds, so a formally empty shell has one too.", "What a shell has below the lowest energy that is counted, as in the 2s bands of N, O and F, is left out, so its count can be short.", "Energies are from the valence-band top, and states are counted down to −12 eV, or −17 for Ge 4s. A shell may have gaps between its marks, so its centre is a mean and needn't be a level. Weight in a distant band can pull a mark far out, and the centre too.", "The shares of the highest filled and the lowest empty state are means over any states that are degenerate with them. Those within 0.3 eV can differ, since a flatter band nearby can outweigh that state.", "The rest of the states lies in shells that aren't named, such as most elements' outer s, or in no orbital, as between the atoms. Most metals' empty p shells aren't projected on, so their neighbours' counts and shares take in part of that weight.", "The empty d shell of Ca is projected on for the shares, and not for the counts.", "The d shells of Ca and Sc are wide enough to take in part of the neighbours' states, so their weight in the filled states can be too high.", "The remaining notes are on the crystal's structure and ground state.", "The gap in r²SCAN is typically 20 to 30% too narrow, by our tests."], "values": {"filled_shells": {"Sc 3d": {"electrons_per_atom": 1.2, "centre_eV": -2.34, "lower_mark_eV": -4.6, "upper_mark_eV": -0.8}, "Ge 4s": {"electrons_per_atom": 0.5, "centre_eV": -6.33, "lower_mark_eV": -6.6, "upper_mark_eV": -6.1}, "Ge 4p": {"electrons_per_atom": 1.0, "centre_eV": -3.51, "lower_mark_eV": -4.1, "upper_mark_eV": -2.4}, "O 2p": {"electrons_per_atom": 5.1, "centre_eV": -1.77, "lower_mark_eV": -4.4, "upper_mark_eV": -0.4}}, "shares_within_0.3_eV_of_the_valence_band_top_percent": {"O 2p": 96, "Ca 3d": 2, "Sc 3d": 1, "the rest": 2}, "shares_within_0.3_eV_of_the_conduction_band_bottom_percent": {"Ge 4s": 24, "Sc 3d": 22, "Ca 3d": 12, "O 2p": 8, "the rest": 34}, "shares_of_the_highest_filled_state_percent": {"O 2p": 97, "Ca 3d": 1, "the rest": 1}, "shares_of_the_lowest_empty_state_percent": {"Ge 4s": 24, "Sc 3d": 19, "Ca 3d": 12, "O 2p": 5, "the rest": 39}}, "structure": {"cell": {"a": 12.511}, "sites": [["Ca", "24c", 0.125, 0, 0.25], ["Sc", "16a", 0, 0, 0], ["Ge", "24d", 0.375, 0, 0.25], ["O", "96h", 0.0349, 0.0528, 0.6552]], "relaxed_in": "r²SCAN", "starting_structure": "a measured one from the Crystallography Open Database"}, "ground_state": {"method": "r²SCAN", "program": "our DFT code", "energy_above_hull_meV_per_atom": 0, "magnetic_order": "none"}, "run_times": {"this_property": ["Our DFT code, r²SCAN single point with density of states, 2 runs (80 atoms, 3×3×3 k-mesh, 7×7×7 k-mesh for the density of states): 2.0 to 2.4 min each on 16 vCPUs (AMD EPYC).", "Of these, the runs added for the analysis of the shells (methods run: r²SCAN) used 32 vCPU-minutes.", "Of these, the runs added for the analysis of the band edges (methods run: r²SCAN) used 39 vCPU-minutes.", "A calculation may also rest on runs that weren't added for it."]}}